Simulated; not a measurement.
{"formula": "Eu2GeSe4", "space_group": "P2_1/m", "property": "band gap and magnetic moments under pressure", "method": {"name": "r²SCAN+rVV10, from cells of slightly less and more volume with the shape and atoms relaxed, at 0 K", "program": "dft", "known_error": "In our tests of r²SCAN on nine mostly stiff crystals without moments, the gap's dE/d ln V was on average 1.0 eV from the measured one and its dE/dP 7 meV per GPa, though a soft crystal's error per GPa can be many times that, and those tests say nothing of a magnet's slopes."}, "notes": ["The remaining notes are on the crystal's structure and ground state.", "A real form can lie above another if it is made at high pressure or temperature. DFT can also misrank two forms, as r²SCAN puts rutile above anatase, and hcp Co above bcc.", "r²SCAN can make the volume of a compound of divalent Eu 5% too small.", "r²SCAN puts europium's filled 4f states too high, so the real gap may be much wider than r²SCAN's.", "r²SCAN+rVV10 can choose the wrong magnetic order, or give one to a crystal that really has none."], "caution": "Some of these results are doubtful; see the notes after them.", "values": {"gap_slope_with_pressure_meV_per_GPa": -23.7, "gap_slope_with_log_volume_eV": 0.88, "least_direct_gap_slope_with_log_volume_eV": 0.52, "log_moment_slope_with_log_volume": 0.0, "hydrostatic_bulk_modulus_GPa": 37.2}, "structure": {"cell": {"a": 6.919, "b": 6.901, "c": 8.288, "beta": 107.63}, "sites": [["Eu", "2e", 0.2335, 0.25, 0.0602], ["Eu", "2e", 0.2479, 0.25, 0.5605], ["Ge", "2e", 0.7678, 0.25, 0.1937], ["Se", "2e", 0.5845, 0.25, 0.3921], ["Se", "2e", 0.5859, 0.25, 0.9029], ["Se", "4f", -0.0001, 0.5088, 0.2538]], "relaxed_in": "r²SCAN+rVV10", "starting_structure": "a calculated one from the Materials Project"}, "ground_state": {"method": "r²SCAN+rVV10", "program": "dft", "energy_above_hull_meV_per_atom": 34, "band_gap_eV": 0.11, "magnetic_order": "ferromagnetic", "kind_of_order_is_decided_in_this_method": false}, "notes_on_the_results": {"notes": ["With 1% less and more volume (steps of 0.01 in ln V), and the shape and atoms relaxed, in the same magnetic order, the pressure changes by +0.38 and −0.36 GPa, which is a bulk modulus of 37.2 GPa. Each 1% of volume changes a by 0.30%, b by 0.40% and c by 0.30%, and the angles too.", "The r²SCAN+rVV10 gap changes by −9 meV when squeezed and by +9 meV when stretched, so dE/d ln V is 0.88 eV and dE/dP is −23.7 meV per GPa.", "The least direct gap changes by −5 meV when squeezed and by +6 meV when stretched, so its dE/d ln V is 0.52 eV and its dE/dP is −13.9 meV per GPa.", "The integral of the spin density's size, which is 2.03 μB per atom, changes by 0.00% when squeezed and by 0.00% when stretched, so d ln m/d ln V is 0.00. The net moment doesn't change.", "Its elastic constants didn't settle whether the structure is mechanically stable, and these results are for it with its symmetry kept.", "A slope of under 1 eV in the volume is within the method's error, so even its sign is unsure.", "The remaining notes are on the crystal's structure and ground state.", "Another structure of this formula, one built by analogy with a form of Sr₂GeSe₄, in space group Ama2, lies 21 meV per atom below the crystal.", "The magnetic order is undecided, since the lowest states are too close to rank with confidence."]}, "run_times": {"this_property": ["r²SCAN+rVV10 relaxation in a fixed cell, 7 runs (14 atoms, 96 k-points, spin-polarised): from 19 s (1 step) to 74 s (5 steps) on 16 vCPUs (AMD EPYC), summing to 5.7 min.", "r²SCAN+rVV10 single point with band energies, 3 runs (14 atoms, 96 k-points, bands at 129 k-points, spin-polarised): 31 to 53 s each on 16 vCPUs, summing to 2.1 min.", "Together these used 2.1 vCPU-hours."]}}